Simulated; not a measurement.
{"material": "amorphous Mo₅₁W₄₉", "nominal_atomic_percent": {"Mo": 51.0, "W": 49.0}, "how_its_cells_were_made": "The learned potential PET-MAD-S 1.6 cooled 6 melts of about 100 atoms (starting temperature 2600 to 3000 K) at 21 to 210 K/ps, with its pressure corrected to DFT's, to 45% of their starting temperature, and then to 300 K in a few ps. VASP, in r²SCAN at one k-point, without spin, then relaxed each glass's atoms and volume at 0 K. So fast a quench leaves more disorder than a real glass has, and the composition may really crystallise or unmix.", "cell": "Number 2 of 5. One cell's values scatter about the glass's.", "atoms_in_the_cell": {"Mo": 51, "W": 49}, "structure": {"method": "A learned potential's quench, relaxed in r²SCAN by VASP.", "cubic_cell_side_angstrom": 11.753, "positions_angstrom": {"Mo": [[5.53, 0.81, 3.08], [0.84, 9.83, 10.92], [4.73, 10.57, 8.37], [11.4, 5.55, 9.63], [2.72, 2.56, 11.09], [5.94, 10.82, 5.57], [10.11, 6.99, 2.29], [2.47, 0.85, 8.26], [7.57, 11.34, 1.04], [4.7, 10.89, 0.96], [6.18, 8.15, 9.45], [9.87, 8.37, 6.79], [10.31, 10.8, 0.16], [3.19, 7.85, 8.46], [1.92, 0.27, 5.14], [5.76, 1.48, 0.16], [6.91, 7.15, 2.91], [10.35, 3.3, 1.7], [10.8, 0.61, 5.15], [8.93, 4.51, 8.21], [2.29, 5.36, 9.79], [9.44, 4.7, 10.97], [1.72, 7.44, 11.4], [2.28, 9.88, 1.33], [6.25, 4.01, 3.51], [6.83, 0.55, 7.68], [6.26, 8.69, 0.41], [4.08, 7.97, 1.65], [10.54, 9.86, 8.99], [0.45, 1.11, 0.93], [10.97, 4.96, 3.81], [4.58, 3.28, 1.52], [3.0, 0.01, 10.84], [10.55, 7.87, 11.25], [11.74, 8.78, 1.76], [4.71, 5.84, 7.97], [1.64, 3.75, 2.02], [7.61, 2.02, 2.23], [9.99, 0.46, 2.49], [0.07, 5.69, 0.79], [3.78, 9.34, 10.68], [8.09, 6.83, 0.15], [6.93, 5.44, 9.8], [3.0, 7.01, 5.7], [4.4, 1.2, 6.4], [7.5, 2.53, 9.63], [0.25, 9.96, 6.25], [8.16, 11.55, 4.09], [7.52, 8.9, 5.14], [7.6, 9.58, 8.01], [1.66, 6.8, 2.65]], "W": [[0.63, 11.14, 3.08], [10.34, 9.57, 4.18], [1.81, 9.05, 4.2], [5.79, 5.77, 1.06], [10.99, 3.31, 6.18], [6.63, 2.01, 5.21], [0.95, 3.11, 8.69], [8.34, 4.52, 5.54], [8.39, 9.44, 10.74], [7.36, 3.76, 0.36], [11.48, 0.59, 7.61], [8.8, 9.23, 1.95], [6.2, 9.86, 2.91], [0.17, 3.31, 11.24], [9.17, 10.95, 6.59], [4.92, 1.48, 9.32], [4.11, 4.19, 5.78], [2.88, 1.03, 1.8], [3.68, 10.86, 3.65], [3.02, 5.31, 0.57], [8.81, 1.94, 6.93], [3.48, 2.52, 3.91], [3.25, 10.02, 6.32], [4.5, 6.78, 10.74], [9.02, 6.93, 4.67], [5.36, 8.32, 6.85], [0.46, 2.22, 3.61], [4.63, 8.32, 4.28], [1.72, 10.14, 8.51], [10.26, 2.58, 9.15], [1.8, 2.58, 6.24], [0.41, 7.76, 8.47], [1.64, 5.37, 7.23], [9.37, 1.71, 11.65], [5.96, 6.14, 5.25], [3.97, 5.55, 3.23], [8.42, 5.03, 2.51], [9.03, 0.13, 9.44], [4.93, 4.01, 10.5], [1.65, 4.68, 4.62], [0.15, 7.25, 5.05], [9.13, 7.22, 9.18], [0.2, 0.61, 10.12], [3.5, 3.4, 8.28], [6.2, 3.59, 7.51], [7.56, 6.63, 7.23], [10.61, 5.85, 6.79], [6.3, 11.09, 10.29], [9.25, 2.6, 4.12]]}}, "density": {"method": "The volume that VASP's r²SCAN gave after the learned potential's quench.", "known_error": "Against 31 measured amorphous metals it was 3% high on average, and its root-mean-square error in a change was 9%.", "g_per_cm3": 14.2}, "resistivity": {"method": "Calculated by the Kubo–Greenwood formula, in r²SCAN without spin, by our plane-wave PAW DFT code, at 500 eV on a shifted 3×3×3 mesh. The formula's delta function is broadened to a half-width of 0.1 eV at 1/e of its height. The conductivity is averaged over the axes. The structure is VASP's relaxed one, with no thermal motion, so the temperature enters only by the Fermi function. Spin–orbit coupling, localisation beyond the cell, and a real sample's impurities, voids and surfaces are left out.", "known_error": "It narrowly missed our bar on 93 measured amorphous metals with under 40% of Mn, Fe and Co. It was about 10% low on average, and the root-mean-square error of the logarithm was 26% (32% among films), against 53% for one constant. By a split made afterwards, the 71 that are based on transition metals give 21% against 28%, with 83% of clearly different pairs in the right order, where our bar is 85%. All ten that measure over 300 µΩ cm came out at 0.4 to 0.7 of that. Only one of the 93 held nitrogen, and none was a boride or phosphide of an early transition metal.", "cautions": ["Some of these results are doubtful; see the notes after them."], "at_300_k_microohm_cm": 110.0, "at_other_broadenings_microohm_cm": {"0.05 eV": 105.0, "0.2 eV": 111.0, "0.4 eV": 108.0}, "notes_on_the_results": {"cautions": ["In this cell, Bragg reflections are stronger than in most of our glasses, and such partial order can lower the resistivity.", "Among the checked alloys that were calculated at 100 to 200 µΩ cm, one constant did as well as this method (22%), so a small difference from another such alloy may not be real."]}}, "density_of_states": {"method": "Our sums over the same levels, in r²SCAN without spin, by our plane-wave PAW DFT code, each broadened by exp(−x²/s²) with s = 0.15 eV, and counting both spins.", "known_error": "It wasn't checked against measurements. A measured Sommerfeld coefficient is larger than the bare one, by the electrons' coupling to vibrations and spins.", "at_the_fermi_level_per_ev_and_atom": 0.76}, "run_times": ["r²SCAN ground state and Kubo–Greenwood sums in our DFT code (100 atoms): 288 s on 16 vCPUs (AMD EPYC)."]}